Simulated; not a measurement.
{"title": "A matched pair for the selective deposition of Ru: Ru(tmm)(CO)₃, with pyridine as the inhibitor, on Ru(0001) and on Al₂O₃", "precursor": "Ru(tmm)(CO)₃ [tricarbonyl(trimethylenemethane)ruthenium]", "inhibitor": "pyridine", "co-reactant": "H₂ [hydrogen]", "series": ["Selective deposition: Ru(tmm)(CO)₃ [tricarbonyl(trimethylenemethane)ruthenium], after each inhibitor, on two surfaces. The first is bare Ru(0001), and the second is amorphous Al₂O₃ with 7.2 OH per nm²", "Selective deposition: Ru(tmm)(CO)₃ [tricarbonyl(trimethylenemethane)ruthenium], after pyridine, on two surfaces. The first is bare Ru(0001), and the second is each member in turn"], "method": "Plane-wave PAW DFT, on periodic slabs. Learned potentials quenched any glass and proposed the poses and paths, and r²SCAN+rVV10 refined the lowest, so it gives the structures, bond lengths and charges. The other functionals' energies are single points on those structures, with hybrids only where the slab has a gap. A lower pose or path may exist, and only a few sorts of first reaction were searched. On a layer those were up to three sorts at what is left of the surface, and one attack on the inhibitor.", "known_errors": "Such calculations failed our test of whether they predict a measured selectivity. A kinetic rule, which we fixed beforehand, turned their energies into a call of growth on one surface, on the other, or with no selectivity. It was right for 22 of 50 published cases (44%), where always saying “no selectivity” is right for 25. Of the 25 selective cases it got 6 and had 3 backwards, and it called 9 of the other 25 selective. Where all the functionals agreed it was right for 19 of 38. On 24 further cases it got 11, as does that same guess. This tests the slabs, the energies and that rule together, and says nothing of any one energy's accuracy. The simpler comparisons of rates that are given here weren't tested themselves, and neither they nor the methods' agreement should be read as a forecast of whether or where a film grows. Each surface is one small, ideal patch, which is taken to stay as it is. A rate is that of the most reactive site that was found, however scarce, so a face with few such sites can seem as reactive as one with many. Steps, grain boundaries, dirt, later reactions, the precursor's decomposition in the gas and the growth of nuclei are left out, so a ratio of first steps' rates isn't a film's selectivity. This method's transition states missed our check against measurements: r²SCAN+rVV10 put 18 of 19, mostly of small molecules on silicon and metals, lower against the gas than experiments do, and was off by 0.38 eV on average (76% of their mean size, or 3.7 decades in a rate at 250 °C), and rev-vdW-DF2 by 0.30 eV (59%). A second check judged r²SCAN+rVV10's mean errors by pass marks that we fixed beforehand. Its measurements are mostly of small molecules, and its desorptions mostly of weakly bound ones, near 200 K. The 55 free-energy barriers to desorption from metals were 22% off, mostly too high, which passes, but is no better than guessing one value for all (rev-vdW-DF2 was 30% off, mostly too low, and misses). Without Au and Ag r²SCAN+rVV10's error is 32%, which would miss. The 31 on bare oxides and graphite were 18% off, which passes (rev-vdW-DF2 was 29% off, and misses). The 20 prefactors of desorption were 1.5 decades off, mostly too high, which only just passes, but is no better than guessing one value for all. The 16 free-energy barriers to a first reaction on metals were 26% off, mostly too low, which misses (rev-vdW-DF2 was 26% off, mostly too low, and misses). The 14 free-energy barriers to a layer's decomposition on metals were 51% off, mostly too high, which misses, and is no better than guessing one value for all (rev-vdW-DF2 was 50% off, and misses). The worst was four times too high, in a perfect layer that left its fragments no free site, and 3 more layers gave no value. The 10 chances that a precursor reacts at a collision were 4.2 decades off, too high in 8, which misses, and is no better than guessing one value for all (rev-vdW-DF2 was 4.0 decades off, too high in 8, and misses). About half of those references are our estimates from the dose that saturates a face, whereas the calculation is for its best site. The 12 chances that H₂ or CH₄ reacts at a collision with a metal were 1.6 decades off, too high in 12, which passes (rev-vdW-DF2 was 1.0 decades off, too high in 10, and passes). The 43 full layers' densities were 27% off, which misses. On metals the outcome was right for 42 of 43 molecules that react on heating, and 18 of 27 that leave whole, which misses. Another 5 of its slowest cases hadn't ended. No rate was checked for a precursor of Mo, Ru or Hf, on a native oxide, or for any precursor on a layer. The Al₂O₃ slab isn't in its lowest form. The values here count from the slab as it was prepared, unless they say otherwise.", "definitions": "Energies are electronic ones, in eV, with no zero-point term. A binding energy, a top and a reaction energy count from the surface and the molecule apart, and are negative where they lie lower. A reaction's top is its highest saddle, or what stands in for one, and its products may lie higher still. Its barrier is that top above the whole molecule's bound state, as it's given. No barrier was searched between that state and the gas or a path's start, so the desorption barrier is taken as the binding's size. A reaction's values are those of the site where its path was followed, and its product may lie lower at another. A table of the fastest reaction's rates takes each method's own fastest at each temperature. But on a layer each reaction's way in from the gas was followed too, and gives the top where it's the harder step. A layer's loss counts from the intact layer, with any co-reactant apart. It's that of one of the better-held molecules, so a weaker one may go sooner, and the last ones later. A method that has no value for it is given r²SCAN+rVV10's in the fates. Those and the uptakes are a freshly dosed layer's, before any co-reactant. A star marks what is bound to the surface, and ·H a molecule or ligand that has taken up a hydrogen.", "rates": {"about": "Rates are by transition-state theory, from each named method's energies on r²SCAN+rVV10's structures, with a value for each temperature. The spread is the range of the methods' logarithms. rev-vdW-DF2 and optB88-vdW are close kin, so their agreement shows little. Gases are ideal, with their translation, rigid rotation, symmetry number and spin. Calculated vibrations are r²SCAN+rVV10's harmonic ones, of the whole molecule and of the surface's light atoms that it engages. A small imaginary one counts as real, and any under 50 cm⁻¹ is raised to that. Estimated vibrations come from a rule of ours, which turns a gas's rigid motions into soft vibrations and is fitted to calculated ones, so their prefactors are only typical ones. On 919 calculated states, most of them outside that fit, it misses the free energy's thermal part by 12% on average (about 13-fold in a rate at 280 °C), and by far more with bulky ligands, so it's shifted to match a like calculated state where there is one. For a bulky precursor that is bonded or reacting on an insulator's layer, that shift instead comes from fits of ours to how tightly its structure is held, made on about 4,000 calculated states. With each face left out in turn, they miss those states' thermal part by 5% on average (about threefold in a rate at 250 °C). They're less sure in the most crowded states, and at a top that is no saddle. On a conductor's layer the same fits are used, and are less sure, since they were made on insulators. They're corrected there by half of their mean miss on the clean face, for that precursor or else for others. Every site is taken to cover 0.2 nm², to match the calculated one, to ignore its neighbours and to trap each molecule that strikes it while it's empty. Desorption follows from that by detailed balance. “At once” marks a constant over kT/h, about 10¹³ s⁻¹, where this theory fails and no spread is given. A reaction's rate is how fast an unreacted site is converted for good, if that were its only reaction. A product can fall back until its by-product leaves, or until a further step uses it up, which is assumed to take a second. Only the time that a site spends unreacted is counted, so a rate can exceed that step's. A layer's group that leaves as a molecule counts as lost only once it's in the gas. An H atom that splits off an arriving molecule on a metal is assumed not to return. The rate includes the wait for a molecule, so it can't exceed the collisions, and methods that all reach that limit may still differ on the barrier. Tunnelling, other conformers and a weakly bound molecule's free gliding are left out, so the spread isn't the whole error. These are single steps on an ideal face, and not rates of growth.", "celsius": [150, 250, 350], "pressures_Pa": {"precursor": 10, "inhibitor": 100, "co-reactant": 100}}, "surfaces": {"Ru(0001)": {"is": "bare Ru(0001)", "work_function_eV": {"r²SCAN+rVV10": 5.15}}, "Al₂O₃": {"is": "amorphous Al₂O₃ with 7.2 OH per nm²", "note": "This is one patch of 1.1 nm² of one glass, whose sites differ from each other and from other patches'.", "slab's_band_edges_from_the_vacuum_eV": {"r²SCAN+rVV10": {"highest_filled": -6.72, "lowest_empty": -2.14}, "HSE06-D3(BJ)": {"lowest_empty": -1.92}}}}, "precursor_on_the_clean_surfaces": {"Ru(0001)": {"cell": "1.01 nm², 64 atoms before the gas, 3×3 k-points and 540 eV", "doubts": ["Some of these results are doubtful; see the notes after them."], "whole_molecule": {"held_by": "10 bonds between its C and the face's Ru, 3 bonds between its Ru and the face's Ru and 1 bond between its O and the face's Ru", "shortest_distances_Å": {"its C to the face's Ru": 2.0, "its Ru to the face's Ru": 2.66, "its O to the face's Ru": 2.19}, "its_most_stretched_bond": "Ru–C, by 61%", "bader_charge_of_the_bound_molecule_e": -1.39, "binding_energy_eV": {"r²SCAN+rVV10": -4.17, "rev-vdW-DF2": -3.54, "optB88-vdW": -3.2, "spread": "0.97 eV (23%)"}, "vibrations": "calculated", "desorption": {"log10_prefactor_per_second_at_250_C": 18.9, "log10_rate_constant_per_second": {"r²SCAN+rVV10": [-32.3, -22.5, -15.8], "rev-vdW-DF2": [-24.7, -16.3, -10.7], "optB88-vdW": [-20.7, -13.1, -8.0], "spread": [11.6, 9.4, 7.8]}}}, "fastest_reaction_by_r²SCAN+rVV10_at_250_C": {"equation": "Ru(tmm)(CO)₃ → C₇H₅O₃Ru* + H*, by C–H scission", "doubts": ["Its top is the highest structure on the lowest way through all that DFT's search calculated, and may be no true saddle.", "Some of these results are doubtful; see the notes after them."], "sort": "scission of one of its C–H bonds", "lengths_at_its_top_Å": {"C–H, parting": 1.57}, "bader_charge_of_the_gas's_atoms_at_its_end_e": -1.74, "vibrations": "calculated", "log10_prefactor_per_second_at_250_C": 13.1, "notes_on_the_results": {"doubts": ["An approximate top stands in for its transition state, so its rate is rough."]}}, "other_reactions": [{"equation": "Ru(tmm)(CO)₃ → Ru(tmm)(CO)₂* + CO*", "doubts": ["Some of these results are doubtful; see the notes after them."], "notes_on_the_results": {"doubts": ["At 250 °C its product mostly falls back.", "Its top has no imaginary vibration among the atoms that were moved, so it's very flat, or needs more of the face to move.", "Its reaction energy is that of a lower form of the product, to which no way was calculated."]}}], "notes_on_the_results": {"doubts": ["The bound molecule has a bond far longer than in the gas (Ru–C, by 61%), so it's only loosely called whole. Its binding, and the barriers that count from it, are those of a molecule that has already opened or partly come apart."]}}, "Al₂O₃": {"cell": "1.11 nm², 111 atoms before the gas, 1×1 k-points and 540 eV", "whole_molecule": {"held_by": "1 bond between its O and the face's Al", "shortest_distances_Å": {"its O to the face's Al": 2.36}, "bader_charge_of_the_bound_molecule_e": 0.01, "binding_energy_eV": {"r²SCAN+rVV10": -0.78, "rev-vdW-DF2": -0.67, "optB88-vdW": -0.9, "HSE06-D3(BJ)": -0.84, "ωB97M-V": -0.81, "spread": "0.23 eV (29%)"}, "vibrations": "calculated", "desorption": {"log10_prefactor_per_second_at_250_C": 17.4, "log10_rate_constant_per_second": {"r²SCAN+rVV10": [9.4, 11.0, 12.0], "rev-vdW-DF2": [10.7, 12.0, 12.9], "optB88-vdW": [8.0, 9.8, 11.0], "HSE06-D3(BJ)": [8.8, 10.4, 11.5], "ωB97M-V": [9.1, 10.7, 11.8], "spread": [2.7, 2.2, 1.9]}}}, "fastest_reaction_by_r²SCAN+rVV10_at_250_C": {"equation": "O–H* + Ru(tmm)(CO)₃ → O–Ru(CO)₃(tmm·H)* (one of its paths)", "sort": "addition of the face's O–H to its tmm ligand and its Ru", "lengths_at_its_top_Å": {"O–H, parting": 1.19, "H–C, forming": 1.5, "Ru–O, forming": 2.18}, "bader_charge_of_the_gas's_atoms_at_its_end_e": 0.59, "vibrations": "calculated", "log10_prefactor_per_second_at_250_C": 11.8, "notes_on_the_results": {"doubts": ["A neighbouring proton served, and at the path's end its group hasn't got the reacting group's own in return."]}}, "other_reactions": [{"equation": "O–H* + Ru(tmm)(CO)₃ → O–Ru(CO)₃(tmm·H)* (one of its paths)", "doubts": ["Some of these results are doubtful; see the notes after them."], "notes_on_the_results": {"doubts": ["At 250 °C its product mostly falls back.", "A path with a saddle 0.27 eV lower was passed over, for its poorer product or its other stages.", "Its reaction energy is that of a lower form of the product, to which no way was calculated."]}}, {"equation": "Ru(tmm)(CO)₃ → Ru(tmm)(CO)₂* + CO", "r²SCAN+rVV10": {"reaction_energy_with_the_by_product_in_the_gas_eV": 0.58}, "notes_on_the_results": {"doubts": ["A path with a saddle 0.58 eV lower was passed over, for its poorer product or its other stages."]}}]}}, "inhibitor_on_the_clean_surfaces": {"Ru(0001)": {"cell": "1.01 nm², 64 atoms before the gas, 3×3 k-points and 510 eV", "whole_molecule": {"held_by": "1 bond between its N and the face's Ru and 4 bonds between its C and the face's Ru", "shortest_distances_Å": {"its N to the face's Ru": 2.08, "its C to the face's Ru": 2.15}, "its_most_stretched_bond": "C–N, by 4%", "bader_charge_of_the_bound_molecule_e": -0.53, "binding_energy_eV": {"r²SCAN+rVV10": -2.79, "rev-vdW-DF2": -2.39, "optB88-vdW": -2.14, "spread": "0.65 eV (23%)"}, "vibrations": "calculated", "desorption": {"log10_prefactor_per_second_at_250_C": 17.9, "log10_rate_constant_per_second": {"r²SCAN+rVV10": [-15.4, -9.0, -4.7], "rev-vdW-DF2": [-5.1, -1.4], "optB88-vdW": [-2.7, 0.6]}}}, "fastest_reaction_by_r²SCAN+rVV10_at_250_C": {"equation": "pyridine → C₅H₄N* + H*, by C–H scission", "doubts": ["Some of these results are doubtful; see the notes after them."], "sort": "scission of one of its C–H bonds", "lengths_at_its_top_Å": {"C–H, parting": 1.62}, "bader_charge_of_the_gas's_atoms_at_its_end_e": -0.96, "reaction_energy_eV": {"r²SCAN+rVV10": -2.65, "rev-vdW-DF2": -2.24, "optB88-vdW": -1.93, "spread": "0.72 eV (27%)"}, "vibrations": "calculated", "log10_prefactor_per_second_at_250_C": 12.8, "notes_on_the_results": {"doubts": ["By r²SCAN+rVV10 at 250 °C its H could return within a second, so its rate holds only if that H is carried off."]}}}, "Al₂O₃": {"cell": "1.11 nm², 111 atoms before the gas, 1×1 k-points and 540 eV", "doubts": ["Some of these results are doubtful; see the notes after them."], "whole_molecule": {"held_by": "1 bond between its N and the face's Al", "shortest_distances_Å": {"its N to the face's Al": 2.04}, "bader_charge_of_the_bound_molecule_e": 0.01, "binding_energy_eV": {"r²SCAN+rVV10": -1.47, "rev-vdW-DF2": -1.34, "optB88-vdW": -1.48, "HSE06-D3(BJ)": -1.47, "ωB97M-V": -1.49, "spread": "0.15 eV (10%)"}, "vibrations": "calculated", "desorption": {"log10_prefactor_per_second_at_250_C": 17.1, "log10_rate_constant_per_second": {"r²SCAN+rVV10": [1.3, 4.3, 6.3], "rev-vdW-DF2": [2.8, 5.6, 7.4], "optB88-vdW": [1.1, 4.2, 6.3], "HSE06-D3(BJ)": [1.3, 4.3, 6.4], "ωB97M-V": [1.0, 4.1, 6.2], "spread": [1.8, 1.5, 1.2]}}}, "reactions": "None was found, of the sorts that are searched.", "notes_on_the_results": {"doubts": ["One of the face's protons moved to, or well towards, another atom under the bound molecule. The binding includes that, and no barrier to it was searched for."]}}}, "inhibitor_layers": {"Ru(0001)": {"form": "a layer of C₅H₄N from pyridine, held by C–Ru and N–Ru bonds (pyridine → C₅H₄N* + ½ H₂)", "molecules_in_the_cell": 8, "molecules_per_nm2": 5.1, "height_Å": 5.2, "bonds_to_the_face": {"N–Ru": {"for_each_molecule": 1.2, "mean_Å": 2.16}, "C–Ru": {"for_each_molecule": 1.4, "mean_Å": 2.13}}, "share_of_the_face_hidden_from_above": 0.98, "widest_opening_from_above_Å": 0.4, "widest_opening_with_one_missing_Å": 1.7, "energy_of_adding_the_first_eV": {"r²SCAN+rVV10": -1.98, "rev-vdW-DF2": -1.7, "optB88-vdW": -1.46, "spread": "0.52 eV (26%)"}}, "Al₂O₃": {"form": "a layer of whole pyridine molecules (pyridine → pyridine*)", "doubts": ["Some of these results are doubtful; see the notes after them."], "molecules_in_the_cell": 1, "molecules_per_nm2": 0.9, "height_Å": 4.3, "bonds_to_the_face": {"N–Al": {"for_each_molecule": 1.0, "mean_Å": 2.04}}, "share_of_the_face_hidden_from_above": 0.2, "widest_opening_from_above_Å": 8.3, "face's_protons_left_in_the_cell": {"O–H": 8}, "energy_of_adding_the_first_eV": {"r²SCAN+rVV10": -1.46, "rev-vdW-DF2": -1.35, "optB88-vdW": -1.49, "HSE06-D3(BJ)": -1.44, "ωB97M-V": -1.48, "spread": "0.14 eV (10%)"}, "notes_on_the_results": {"doubts": ["The layer that we call full hides 20% of the face, not counting the face's own groups, and has an opening 8.3 Å wide. One more molecule can be added, and only our criterion on its energy stops the layer there."]}}}, "precursor_on_a_full_layer": {"Ru(0001)": {"cell": "1.57 nm², with 180 atoms in the slab and its layer, 2×2 k-points and a cutoff of 540 eV", "whole_molecule": {"held_by": "no bond or hydrogen bond, going by distances", "shortest_distances_Å": {"its C to an inhibitor's H": 2.53}, "height_of_its_Ru_above_the_undisturbed_layer's_highest_heavy_atom_Å": 3.6, "bader_charge_of_the_bound_molecule_e": 0.0, "binding_energy_eV": {"r²SCAN+rVV10": -0.44, "rev-vdW-DF2": -0.37, "optB88-vdW": -0.56, "spread": "0.19 eV (43%)"}, "vibrations": "estimated", "desorption": {"log10_rate_constant_per_second": {"r²SCAN+rVV10": ["at once", "at once", "at once"], "rev-vdW-DF2": ["at once", "at once", "at once"], "optB88-vdW": [12.2, "at once", "at once"]}}}}, "Al₂O₃": "It wasn't calculated, since this layer isn't shown to stay at any of these temperatures, by any of the methods."}, "precursor_on_a_layer_with_one_molecule_missing": {"Ru(0001)": {"cell": "1.57 nm², with 170 atoms in the slab and its layer, 2×2 k-points and a cutoff of 540 eV", "whole_molecule": {"held_by": "no bond or hydrogen bond, going by distances", "shortest_distances_Å": {"its O to an inhibitor's H": 2.5}, "height_of_its_Ru_above_the_undisturbed_layer's_highest_heavy_atom_Å": 2.9, "bader_charge_of_the_bound_molecule_e": -0.03, "binding_energy_eV": {"r²SCAN+rVV10": -0.4, "rev-vdW-DF2": -0.25, "optB88-vdW": -0.47, "spread": "0.22 eV (55%)"}, "vibrations": "estimated", "desorption": {"log10_rate_constant_per_second": {"r²SCAN+rVV10": ["at once", "at once", "at once"], "rev-vdW-DF2": ["at once", "at once", "at once"], "optB88-vdW": ["at once", "at once", "at once"]}}}, "notes_on_the_results": {"doubts": ["The search met a form of the layer that lies 0.22 eV below the one that it was given, and its energies count from that."]}}, "Al₂O₃": "It wasn't calculated, since this layer isn't shown to stay at any of these temperatures, by any of the methods."}, "comparison": {"about": "These are calculated steps on ideal slabs, and no forecast of whether or where a film grows, even where the methods agree. A rule that we built on such steps called 22 of 50 published cases of selective deposition rightly (44%), where always saying “no selectivity” gets 25. What follows comes from the same states as the rates above. The precursor's uptake is how often an empty site gains it for at least a second. Where the bound molecule stays that long, every collision is assumed to count, less any that a calculated saddle before that state turns back. Otherwise it's the collisions times the chance of its likeliest reaction that leaves its central atom there. It has a range where a product can fall back or carry that atom off, or where the whole molecule, if it ignored its neighbours, would fill most sites but leaves within a second, as the further step that uses that state up takes a second or no time. Where r²SCAN+rVV10 has a by-product leave within that second, its calculated exit is the further step, and gives no range. By our own criterion the inhibitor stays where a lone molecule takes the layer's form within 100 s at 100 Pa, and then can't return to the gas within a second. A form that loses an H to a metal, or an acidic one to a bare metallic nitride's N or a metal's adsorbed O (whose hop to the metal is assumed), stays instead unless it's over 0.2 eV uphill in free energy, with that H adsorbed or gone as H₂ at 0.1 Pa, and always where we lack the H's energy. The layer is then taken to be complete, unless heat removes one of its molecules, or takes one over the top of a scission on a metal (other than a β hydrogen's), within a second, which may only thin it, and the precursor then has no rate. Nor has it where a form that wouldn't last crosses such a top, or loses one of two fragments other than H, sooner than it returns to the gas. Otherwise, where no form stays the surface is taken to be clean, though a few molecules may still break there, and where only another form does, whose layer wasn't calculated, the precursor has no rate. A layer is full by our own cut-off on what a further molecule gains, and a missing molecule's site is as it was before the inhibitor came. Further bonds, cross-links and reactions of a molecule's leftover ligands are left out, and only a few sorts of loss were searched. A form that has given off a by-product is assumed not to return, though on a hydroxylated oxide it might, by taking a neighbouring OH's proton.", "the_inhibitor's_fate": {"Ru(0001)": {"note": "These leave out its decomposition, which has no calculated rate.", "r²SCAN+rVV10": ["stays unless it decomposes", "stays unless it decomposes", "stays unless it decomposes"], "rev-vdW-DF2": ["stays unless it decomposes", "stays unless it decomposes", "stays unless it decomposes"], "optB88-vdW": ["stays unless it decomposes", "stays unless it decomposes", "stays unless it decomposes"]}, "Al₂O₃": {"r²SCAN+rVV10": ["doesn't stay", "doesn't stay", "doesn't stay"], "rev-vdW-DF2": ["doesn't stay", "doesn't stay", "doesn't stay"], "optB88-vdW": ["doesn't stay", "doesn't stay", "doesn't stay"], "HSE06-D3(BJ)": ["doesn't stay", "doesn't stay", "doesn't stay"], "ωB97M-V": ["doesn't stay", "doesn't stay", "doesn't stay"]}}, "log10_of_the_precursor's_uptake_on_Ru(0001)_over_that_on_Al₂O₃": {"without the inhibitor": {"r²SCAN+rVV10": ["8.6 to 10.9", "8.0 to 10.0", "7.6 to 10.6"], "rev-vdW-DF2": ["9.8 to 13.6", "9.0 to 12.2", "8.5 to 12.0"], "optB88-vdW": ["6.6 to 9.9", "6.4 to 9.1", "6.3 to 9.5"], "spread": [3.7, 3.1, 2.5]}}, "at_250_C": {"the inhibitor": "By r²SCAN+rVV10, on Ru(0001) the inhibitor stays unless it decomposes, and on Al₂O₃ it doesn't stay. On Ru(0001) no rate is given for the layer's loss by heat or H₂. The film's own surface is like Ru(0001), so in this model further doses of the inhibitor would fare on the film as they do there.", "without the inhibitor": "By r²SCAN+rVV10, on Ru(0001) the precursor binds by 4.2 eV and stays, and is assumed to be taken up at every collision, which is an upper limit, as any barrier on its way in is left out. On Ru(0001) its bound state already has a bond far longer than in the gas, and so is partly reacted. On Al₂O₃ the precursor is taken up by reacting (O–H* + Ru(tmm)(CO)₃ → O–Ru(CO)₃(tmm·H)* (one of its paths)), at about 10^-6 s⁻¹, or at about 10^-4 s⁻¹ if the product of another path (O–H* + Ru(tmm)(CO)₃ → O–Ru(CO)₃(tmm·H)* (one of its paths)), which can fall back, is used up at once. Its calculated uptake is at least tenfold faster on Ru(0001) by all 3 methods."}}, "run_times": {"about": "Measured hours of all the calculations that this pair draws on, most of which other records share. A card is a GPU.", "programs": ["dft", "dft", "PET-MAD-S 1.6.0", "dft-python", "simple-dftd3 1.7"], "r²SCAN+rVV10": {"core_hours": 1352.09, "card_hours": 0.16}, "rev-vdW-DF2": {"core_hours": 215.41}, "optB88-vdW": {"core_hours": 217.65}, "HSE06-D3(BJ)": {"core_hours": 1.14, "card_hours": 0.09}, "ωB97M-V": {"core_hours": 3.87, "card_hours": 0.16}, "searches, and other runs": {"core_hours": 511.48, "card_hours": 0.22}}}